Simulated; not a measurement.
{"formula": "C12H8N4O14Pr2", "space_group": "C2/c", "property": "effective masses", "method": {"name": "r²SCAN+rVV10 without spin–orbit coupling or phonons, as the bare bands' conductivity masses, averaged over each edge's carriers at 300 K", "program": "Our DFT code and BoltzTraP2 26.3.1"}, "notes": ["The layers lie in the bc plane.", "A carrier's mass is the harmonic mean over directions.", "The distance to the next band is the least at one k-point, among the states within 0.1 eV of the edge.", "A density-of-states mass gives the effective density of states at 300 K, and can lie under the conductivity mass where a band isn't parabolic.", "Real 4f levels, which are left out, can lie within the gap, and then take the place of a band edge.", "Coordinates of k are in the reciprocal axes of the conventional cell.", "The remaining notes are on the crystal's structure and ground state.", "Pr is calculated as trivalent, with its 4f electrons held in the core, so their moment and levels are left out. Its PAW file is pslibrary's, regenerated with an added f projector that was set by agreement with VASP.", "Pr's filled 4f level can really lie above the anions' bands, and narrow the gap greatly.", "The gap in r²SCAN+rVV10 is usually too narrow, unless a real 4f level lies inside it."], "caution": "Some of these results are doubtful; see the notes after them.", "structure": {"cell": {"a": 21.189, "b": 6.823, "c": 13.26, "beta": 103.52}, "sites": [["Pr", "8f", 0.1497, 0.0681, 0.1184], ["C", "8f", 0.0035, 0.0729, 0.9564], ["C", "8f", 0.0899, 0.47, 0.2669], ["C", "8f", 0.133, 0.3845, 0.4284], ["C", "8f", 0.1388, 0.2331, 0.3612], ["C", "8f", 0.1575, 0.4212, 0.5408], ["C", "8f", 0.1699, 0.038, 0.3784], ["O", "8f", 0.046, 0.1098, 0.613], ["O", "8f", 0.0594, 0.1424, 0.9639], ["O", "8f", 0.1587, 0.4037, 0.0699], ["O", "8f", 0.1705, 0.0585, 0.7966], ["O", "8f", 0.1761, 0.2803, 0.6021], ["O", "8f", 0.1936, 0.026, 0.9673], ["O", "8f", 0.2348, 0.3899, 0.8026], ["N", "8f", 0.1014, 0.469, 0.8658], ["N", "8f", 0.112, 0.29, 0.2609], ["H", "8f", 0.0666, 0.4382, 0.7025], ["H", "8f", 0.0877, 0.3378, 0.8923], ["H", "8f", 0.2179, 0.3937, 0.7273], ["H", "8f", 0.2128, 0.2717, 0.8207]], "relaxed_in": "r²SCAN+rVV10", "starting_structure": "a measured one from the Crystallography Open Database"}, "values": {"electron_mass_mₑ": 11, "electron_masses_by_direction_mₑ": {"at 6° from c": 7.2, "along b": 12, "at 6° from the normal to the bc plane": 22}, "electron_mass_within_layers_mₑ": 9.0, "electron_density_of_states_mass_mₑ": 7.3, "effective_density_of_conduction_states_at_300_K_per_cm3": 4.9e+20, "conduction_bottom_at": "zone-boundary point k = (1, 0, 0)", "distance_to_the_next_conduction_band_eV": 0.0, "hole_mass_mₑ": 4.2, "hole_masses_by_direction_mₑ": {"at 6° from c": 2.5, "along b": 4.4, "at 6° from the normal to the bc plane": 10}, "hole_mass_within_layers_mₑ": 3.2, "hole_density_of_states_mass_mₑ": 3.6, "effective_density_of_valence_states_at_300_K_per_cm3": 1.7e+20, "valence_top_at": "zone-boundary point k = (1, 0, 0)", "distance_to_the_next_valence_band_eV": 0.0}, "ground_state": {"method": "r²SCAN+rVV10", "program": "our DFT code", "energy_above_hull_meV_per_atom": 118, "magnetic_order_without_4f_moments": "none"}, "notes_on_the_results": {"on_the_method": {"known_error": "We have no test on bands as narrow as its electrons' and holes', whose masses depend strongly on the functional, and whose real carriers often hop as small polarons."}}, "run_times": {"this_property": ["Our DFT code, r²SCAN+rVV10 single point with band energies, 7 runs (80 atoms, 12 k-points): from 12 s (bands at 1 k-point) to 3.7 min (bands at 320 k-points) on 16 vCPUs (AMD EPYC), summing to 9.4 min.", "BoltzTraP2, band interpolation and Boltzmann transport (80 atoms, 16 bands, 278 irreducible k-points): 8 s on 4 vCPUs (AMD EPYC).", "Together these used 2.5 vCPU-hours."]}}